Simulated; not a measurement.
{"formula": "Ca6Pd3Ag", "space_group": "P2_1/m", "property": "relaxed structure and formation energy", "method": {"name": "r²SCAN", "program": "dft", "known_error": "On alloys and other crystals with few anions or none in our tests, it missed measured formation enthalpies by 0.05 eV per atom and volumes by 1.5% on average. Its competing phases and elements may have used any of our builds. Put on one zero, their energies agreed within 0.13 meV per atom in nine of ten, but about one magnetic run in fifty ended in another state."}, "notes": ["A learned potential took the relaxation's first steps, and DFT finished it. No distortion of lower symmetry was looked for, except any that an order of spins or orbitals brings, so the crystal may be unstable against one.", "The hull is built from a list of measured and predicted phases of these elements, in the same method. Most of those were relaxed by a learned potential and then loosely by DFT, which in a few left the potential's cell as it was.", "In our tests the cohesive energies of 22 transition metals missed by 0.4 eV per atom on average, and a compound carries its elements' errors in proportion.", "The states at the Fermi level are averaged over about 0.1 eV.", "A label such as Ca1 counts that element's sites, in the structure's order.", "The formation energy is relative to fcc Ca, fcc Pd (ferromagnetic in r²SCAN, unlike the real metal; the moments lower that metal by about 10 meV per Pd atom) and fcc Ag.", "Our list of phases has no other structure of this formula, so none was compared."], "values": {"formation_energy_eV_per_atom": -0.457, "energy_above_hull_meV_per_atom": 81, "cohesive_energy_eV_per_atom": 3.22, "band_gap_eV": 0.0, "states_at_fermi_level_per_eV_per_atom": 0.53, "unenhanced_sommerfeld_coefficient_mJ_per_K2_per_mol_of_atoms": 1.26, "density_g_per_cm3": 3.97, "volume_Å3_per_atom": 27.93, "magnetic_order": "none", "dimensions_of_bonding": 3, "is_polar": false, "nearest_neighbours_Å": {"Pd–Pd": 2.82, "Ca–Pd": 2.85, "Pd–Ag": 2.86}, "neighbours": {"Ca1": "3 Pd (1 at 2.85 and 2 at 2.99 Å) and 2 Ca at 3.55 Å", "Ca2": "4 Pd (3 at 3.05 and 1 at 3.44 Å) and 3 Ca (1 at 3.64 and 2 at 3.71 Å)", "Ca3": "2 Pd at 2.87 Å, 2 Ag at 3.11 Å and 6 Ca at 3.71 to 3.89 Å [1 more Ag at 3.82 Å]", "Ca4": "4 Pd (2 at 2.92, 1 at 3.22 and 1 at 3.38 Å) and 1 Ag at 3.20 Å", "Ca5": "5 Pd (2 at 2.92, 1 at 3.12 and 2 at 3.30 Å), 2 Ag at 3.16 Å and 6 Ca at 3.49 to 3.86 Å", "Ca6": "3 Pd (1 at 2.91 and 2 at 2.92 Å), 2 Ag at 3.02 Å and 7 Ca at 3.49 to 3.80 Å", "Pd1": "1 Ag at 2.86 Å and 7 Ca (2 at 2.92, 3 at 3.05 and 2 at 3.30 Å)", "Pd2": "2 Pd at 2.82 Å and 7 Ca at 2.92 to 3.44 Å", "Pd3": "7 Ca (6 at 2.85 to 2.99 and 1 at 3.38 Å)", "Ag": "1 Pd at 2.86 Å and 7 Ca at 3.02 to 3.20 Å"}, "lowest_mixture_of_other_formulas": [{"formula": "Ca3Pd2", "space_group": "R-3", "share_of_atoms": 0.5, "formation_energy_eV_per_atom": -0.621, "structure_is_from": "the Materials Project"}, {"formula": "Ca5Pd2Ag", "space_group": "I4/mcm", "share_of_atoms": 0.4, "formation_energy_eV_per_atom": -0.491, "structure_is_from": "Alexandria"}, {"formula": "CaAg", "space_group": "Cmcm", "share_of_atoms": 0.1, "formation_energy_eV_per_atom": -0.306, "structure_is_from": "the Materials Project"}], "energy_above_that_mixture_meV_per_atom": 81}, "structure": {"cell": {"a": 10.823, "b": 4.236, "c": 13.025, "beta": 110.7}, "sites": [["Ca", "2e", 0.018, 0.25, 0.3907], ["Ca", "2e", 0.0715, 0.25, 0.9098], ["Ca", "2e", 0.3848, 0.25, 0.5688], ["Ca", "2e", 0.6581, 0.25, 0.1952], ["Ca", "2e", 0.66, 0.25, 0.9052], ["Ca", "2e", 0.7605, 0.25, 0.6783], ["Pd", "2e", 0.1448, 0.25, 0.1586], ["Pd", "2e", 0.408, 0.25, 0.9692], ["Pd", "2e", 0.8051, 0.25, 0.4711], ["Ag", "2e", 0.4204, 0.25, 0.2875]], "relaxed_in": "r²SCAN", "before_relaxation": {"source": "a calculated one from the Alexandria database", "space_group": "P2_1/m", "cell": {"a": 10.828, "b": 4.297, "c": 12.963, "beta": 110.74}, "sites": [["Ca", "2e", 0.0205, 0.25, 0.3901], ["Ca", "2e", 0.0741, 0.25, 0.9098], ["Ca", "2e", 0.3861, 0.25, 0.5671], ["Ca", "2e", 0.6595, 0.25, 0.1969], ["Ca", "2e", 0.6599, 0.25, 0.9046], ["Ca", "2e", 0.7609, 0.25, 0.6775], ["Pd", "2e", 0.1402, 0.25, 0.1598], ["Pd", "2e", 0.4061, 0.25, 0.9683], ["Pd", "2e", 0.8033, 0.25, 0.4676], ["Ag", "2e", 0.4213, 0.25, 0.2899]]}}, "notes_on_the_results": {"notes": ["No lower state came from starting with parallel or opposed spins."]}, "run_times": {"relaxation_and_ground_state": ["The learned potential PET-MAD, first guess at the structure, which DFT may not use (20 atoms): 17 s on 4 vCPUs (AMD EPYC).", "r²SCAN single point (20 atoms, 18 k-points, spin-polarised): 75 s on 4 vCPUs (Intel Xeon).", "r²SCAN single point, 14 runs (20 atoms): from 10 s (60 k-points, light settings) to 70 s (60 k-points, spin-polarised, light settings) on 16 vCPUs (Intel Xeon), summing to 10 min.", "r²SCAN relaxation (20 atoms, 72 k-points, 5 steps): 33 s on 16 vCPUs (Intel Xeon).", "r²SCAN single point with band energies (20 atoms, 84 k-points, bands at 148 k-points): 87 s on 16 vCPUs (Intel Xeon).", "Together these used 3.4 vCPU-hours."]}}